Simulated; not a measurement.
{"formula": "V2O5", "space_group": "Pmmn", "property": "Seebeck coefficient against doping and temperature", "of": {"carriers": "electrons"}, "method": {"name": "Boltzmann equation at a constant relaxation time, on HSE06's bands with spin–orbit coupling, as our own script fitted them to its levels and r²SCAN's", "program": "The DFT code and BoltzTraP2 26.3.1", "known_error": "In our only tests with gaps over 1 eV in r²SCAN, on three oxides and TiCoSb, whose gaps reach 2.2 eV, it fell short of all 14 measured coefficients, typically by a third. Our checks add no k-points between the lines that a note describes, so a value can occasionally be off by several times what they show, above all where many bands cross near an edge, as in a supercell."}, "notes": ["Each mass is that of one parabolic band with as many electrons and the same conductivity or Seebeck coefficient.", "The values without an axis are for grains of all orientations side by side.", "While one sign of carrier conducts, the coefficient depends on how the relaxation time changes with energy, and not on its length. The second set of values has scattering in proportion to the density of states, which in doped crystals missed measurements by more, nearly always falling short, and sometimes had the wrong sign.", "Doping only moves the Fermi level in the static crystal's bands, which is crude at 10²¹ per cm³. Phonon drag and polarons are left out, and whether the crystal can be so doped or so heated isn't calculated.", "The remaining notes are on the crystal's structure and ground state.", "In our tests on thirteen oxides of pentavalent V, the gap in r²SCAN was from 13% narrower than the measured one to 30% wider, and more often wider."], "caution": "Some of these results are doubtful; see the notes after them.", "structure": {"origin_choice": 2, "cell": {"a": 3.535, "b": 11.563, "c": 4.222}, "sites": [["V", "4e", 0.25, 0.1018, 0.1119], ["O", "2a", 0.25, 0.25, 0.0065], ["O", "4e", 0.25, 0.1032, 0.4853], ["O", "4e", 0.25, 0.5687, 0.9962]], "relaxed_in": "r²SCAN+rVV10", "starting_structure": "a measured one from the Crystallography Open Database"}, "values": {"net_doping_per_cm3": [1e+18, 1e+19, 1e+20, 1e+21], "seebeck_coefficient_microvolt_per_K": {"300 K": [-646, -448, -254, -95], "600 K": [-735, -537, -340, -155], "900 K": [-781, -583, -385, -192]}, "seebeck_coefficient_with_scattering_by_density_of_states_microvolt_per_K": {"300 K": [-592, -395, -202, -49], "600 K": [-677, -479, -283, -102], "900 K": [-728, -529, -332, -143]}, "seebeck_coefficient_by_axis_microvolt_per_K": {"a": {"300 K": [-652, -454, -261, -103], "600 K": [-745, -547, -350, -164], "900 K": [-788, -590, -392, -198]}, "b": {"300 K": [null, null, null, null], "600 K": [null, null, null, null], "900 K": [null, null, null, null]}, "c": {"300 K": [-640, -442, -249, -84], "600 K": [-713, -514, -317, -122], "900 K": [-742, -544, -345, -145]}}, "conductivity_over_relaxation_time_1e18_per_ohm_m_s": {"300 K": [0.0095, 0.095, 0.94, 8.4], "600 K": [0.0081, 0.081, 0.8, 7.2], "900 K": [0.0067, 0.067, 0.66, 6.1]}, "conductivity_over_relaxation_time_by_axis_1e18_per_ohm_m_s": {"a": {"300 K": [0.017, 0.17, 1.7, 16], "600 K": [0.015, 0.15, 1.5, 14], "900 K": [0.013, 0.13, 1.3, 12]}, "b": {"300 K": [null, null, null, null], "600 K": [null, null, null, null], "900 K": [null, null, null, null]}, "c": {"300 K": [0.0054, 0.054, 0.53, 4.5], "600 K": [0.0042, 0.042, 0.41, 3.4], "900 K": [0.003, 0.03, 0.29, 2.5]}}, "fermi_level_above_the_conduction_band_bottom_eV": {"300 K": [-0.13, -0.07, 0.0, 0.1], "600 K": [-0.32, -0.2, -0.08, 0.07], "900 K": [-0.53, -0.35, -0.17, 0.02]}, "conductivity_mass_in_electron_masses": {"300 K": [3.0, 3.0, 3.0, 3.4], "600 K": [3.5, 3.5, 3.5, 3.9], "900 K": [4.2, 4.2, 4.3, 4.7]}, "seebeck_mass_in_electron_masses": {"300 K": [3.3, 3.3, 3.3, 3.4], "600 K": [3.3, 3.3, 3.3, 3.2], "900 K": [3.1, 3.1, 3.1, 3.0]}, "highest_power_factor_over_relaxation_time_1e10_W_per_m_K2_s": {"300 K": 8.2, "600 K": 17, "900 K": 22}, "doping_at_that_power_factor_per_cm3": {"300 K": 5e+20, "600 K": 9e+20, "900 K": 1e+21}, "seebeck_coefficient_at_that_power_factor_microvolt_per_K": {"300 K": -138, "600 K": -167, "900 K": -192}, "gap_of_these_bands_eV": 3.26}, "ground_state": {"method": "r²SCAN+rVV10", "program": "dft", "energy_above_hull_meV_per_atom": null, "magnetic_order": "none"}, "notes_on_the_results": {"notes": ["The bands are r²SCAN's, corrected by a fit to HSE06's own levels at 42 k-points. Near the edges the fit misses a point that is left out of it by about 5 meV, on average.", "The bands have a gap of 3.26 eV, against a gap of 2.06 eV in r²SCAN with spin–orbit coupling.", "Within 0.3 eV of their bottom, the conduction bands have minima at Γ (one valley) and at the zone-boundary point k = (0, 0.5, 0) (one valley, 0.06 eV higher). Here k is in the reciprocal axes of the conventional cell. Valleys with a barrier of under 15 meV between them count as one. Where two bands cross, the interpolation can make the crossing look like a valley.", "The sums count the calculated bands' states within 1.2 eV of the band edges, with BoltzTraP2's limit on the Fermi function's argument (fd._FD_XMAX) set to 60. For the second set, our script finds the mean squared velocity at each energy in bins of 0.005 meV, on up to eight randomly shifted k-meshes.", "BoltzTraP2 interpolated the bands from 540 k-points that symmetry leaves distinct, and misses further points near the edges by about 1 meV. The crystal's lattice planes lie up to 11.6 Å apart, so each k-point near a band edge was put on a line of 16 across the zone, at right angles to those planes. As a check, the sums were repeated with lines of half as many, and with a Fourier series that is smoother from one line to the next, each time with other random shifts. That changes the given tables of Seebeck coefficients and conductivities by 2% or less, with a coefficient's size taken as at least 86 μV/K and at most 500. Any that it changes by over 5%, or doesn't give, is null, as is an axis's coefficient wherever its conductivity is. So is any mass or power factor that rests on one, or itself changes by over 10%, or whose best doping isn't settled.", "The highest power factor is sought among the dopings of 10¹⁷ to 10²¹ per cm³ that give the coefficient the carriers' own sign, and leave the Fermi level within 0.5 eV of the gap. At 900 K it is still rising at one of those limits.", "The remaining notes are on the crystal's structure and ground state.", "The crystal's relaxation began in space group Pmn2_1 with 14 atoms in the primitive cell, and ended within 0.03 Å of the higher symmetry of space group Pmmn."]}, "run_times": {"this_property": ["r²SCAN single point, 2 runs (14 atoms): 6 s (48 k-points) and 13 s (224 k-points) on 4 vCPUs (AMD EPYC).", "r²SCAN single point with band energies (14 atoms, 48 k-points, bands at 97 k-points): 8 s on 16 vCPUs (AMD EPYC).", "r²SCAN single point with band energies, 2 runs (14 atoms, 48 k-points): 6 s (bands at 8 k-points) and 7 s (bands at 31 k-points) on 4 vCPUs (AMD EPYC).", "r²SCAN+SOC single point with band energies, 9 runs (14 atoms, 48 k-points): from 19 s (bands at 12 k-points) to 2.4 min (bands at 107 k-points) on 16 vCPUs, summing to 13 min.", "Gaussian-process model of a hybrid's correction to the bands, 3 runs: 2 s each on 4 vCPUs (AMD EPYC), summing to 6 s.", "HSE06+SOC single point with band energies, 2 runs (14 atoms, 30 k-points, light settings): 7.2 min (bands at 18 k-points) and 9.0 min (bands at 12 k-points) on 16 vCPUs (AMD EPYC).", "BoltzTraP2, band interpolation and Boltzmann transport, 3 runs (14 atoms, 10 bands): from 22 s (300 irreducible k-points) to 38 s (540 irreducible k-points) on 4 vCPUs (AMD EPYC), summing to 94 s.", "BoltzTraP2, band interpolation and search for valleys (14 atoms, 10 bands, 119 irreducible k-points): 4 s on 4 vCPUs (AMD EPYC).", "Together these used 8.0 vCPU-hours."]}}